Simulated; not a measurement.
{"formula": "PbGa4S7", "space_group": "Pc", "property": "relaxed structure and formation energy", "method": {"name": "r²SCAN", "program": "our DFT code", "known_error": "On compounds other than oxides and halides in our tests, it missed measured formation enthalpies by 0.06 eV per atom and volumes by 1.6% on average. Its competing phases and elements may have used any of our builds. Put on one zero, their energies agreed within 0.13 meV per atom in nine of ten, but about one magnetic run in fifty ended in another state."}, "notes": ["A learned potential took the relaxation's first steps, and DFT finished it. No distortion of lower symmetry was looked for, except any that an order of spins or orbitals brings, so the crystal may be unstable against one.", "The values with spin–orbit coupling rest on a further run, with no atom moved. All the others leave it out. In our tests on six compounds, our DFT code and VASP differed by 0.01 eV per atom on average in the coupling's effect on the formation energy.", "The hull is built from a list of measured and predicted phases of these elements, in the same method. Most of those were relaxed by a learned potential and then loosely by DFT, which in a few left the potential's cell as it was.", "Without spin–orbit coupling, which lowers free atoms of Tl, Pb, Bi and Po, the cohesive energy is too high.", "A label such as Ga1 counts that element's sites, in the structure's order.", "The formation energy is relative to fcc Pb, α-Ga and orthorhombic S₈.", "Our list of phases has no other structure of this formula, so none was compared.", "The gap in r²SCAN is typically 20 to 30% too narrow, by our tests.", "With spin–orbit coupling a gap in r²SCAN is usually too narrow, so it needn't be nearer the real one than the gap without."], "values": {"formation_energy_eV_per_atom": -0.816, "energy_above_hull_meV_per_atom": 0, "cohesive_energy_eV_per_atom": 3.72, "band_gap_eV": 2.97, "gap_is_direct": false, "least_direct_gap_eV": 3.01, "density_g_per_cm3": 4.18, "volume_Å3_per_atom": 23.54, "magnetic_order": "none", "formation_energy_with_spin_orbit_eV_per_atom": -0.797, "band_gap_with_spin_orbit_eV": 2.83, "least_direct_gap_with_spin_orbit_eV": 2.85, "dimensions_of_bonding": 3, "is_polar": true, "nearest_neighbours_Å": {"Ga–S": 2.23, "Pb–S": 2.76}, "neighbours": {"Pb": "4 S at 2.76 to 3.08 Å [PbS₄, all to one side, with angles of 76 to 149°; 1 more S at 3.50 Å]", "Ga1, Ga2, Ga3 and Ga4": "4 S at 2.23 to 2.34 Å [GaS₄ tetrahedron, angles 102 to 120°]", "S1, S2, S6 and S7": "2 Ga at 2.26 to 2.29 Å (102 to 107° apart) and 1 Pb at 2.76 to 3.08 Å", "S3 and S5": "3 Ga at 2.29 to 2.34 Å", "S4": "2 Ga at 2.23 and 2.24 Å (104° apart)"}, "shortest_distances_of_other_pairs_Å": {"Ga–Ga": 3.52, "Pb–Ga": 3.58}, "lowest_mixture_of_other_formulas": [{"formula": "PbGa2S4", "space_group": "Fddd", "share_of_atoms": 0.583, "formation_energy_eV_per_atom": -0.817, "structure_is_from": "the Materials Project"}, {"formula": "Ga2S3", "space_group": "Cc", "share_of_atoms": 0.417, "formation_energy_eV_per_atom": -0.813, "structure_is_from": "the Materials Project"}], "energy_above_that_mixture_meV_per_atom": -1}, "measured": ["Measured on PbGa4S7 (phase not stated): band gap 3.08 eV."], "structure": {"cell": {"a": 7.33, "b": 6.406, "c": 12.494, "beta": 105.63}, "sites": [["Pb", "2a", 0, 0.1055, 0], ["Ga", "2a", 0.1672, 0.4384, 0.8065], ["Ga", "2a", 0.4182, 0.0762, 0.3125], ["Ga", "2a", 0.5339, 0.2586, 0.0445], ["Ga", "2a", 0.6702, 0.4259, 0.8049], ["S", "2a", 0.1312, 0.2263, 0.2479], ["S", "2a", 0.2542, 0.4286, 0.9964], ["S", "2a", 0.383, 0.2558, 0.7332], ["S", "2a", 0.548, 0.0759, 0.4957], ["S", "2a", 0.6421, 0.2391, 0.238], ["S", "2a", 0.7656, 0.4436, 0.995], ["S", "2a", 0.899, 0.2412, 0.758]], "relaxed_in": "r²SCAN", "before_relaxation": {"source": "a guess, made by putting other elements into another crystal's structure, and relaxing or resizing it with learned potentials", "space_group": "Pc", "cell": {"a": 7.329, "b": 6.422, "c": 12.53, "beta": 106.06}, "sites": [["Pb", "2a", 0, 0.113, 0], ["Ga", "2a", 0.1596, 0.4396, 0.8056], ["Ga", "2a", 0.4091, 0.0759, 0.3126], ["Ga", "2a", 0.526, 0.2572, 0.0444], ["Ga", "2a", 0.6615, 0.4257, 0.805], ["S", "2a", 0.1212, 0.2263, 0.2459], ["S", "2a", 0.2481, 0.4351, 0.996], ["S", "2a", 0.3737, 0.2557, 0.7328], ["S", "2a", 0.5268, 0.078, 0.4968], ["S", "2a", 0.6338, 0.2389, 0.2389], ["S", "2a", 0.7575, 0.4423, 0.9955], ["S", "2a", 0.8904, 0.2435, 0.757]]}}, "notes_on_the_results": {"notes": ["Through its 4 S, Pb shares edges with 2 Ga, and corners with 4 Ga. Through its 4 S, each Ga shares an edge with 0 to 1 Pb, and corners with 0 to 2 Pb and 5 to 6 Ga (Ga–S–Ga 102 to 111°).", "The relaxed crystal is itself among the listed phases, one built by analogy with a form of Ga₄SnS₇.", "No moments survive from a start with parallel spins.", "The band gap is indirect, from the zone-boundary point k = (0, 0.5, 0) to Γ. The least direct gap lies at Γ. Here k is in the reciprocal axes of the conventional cell."]}, "run_times": {"relaxation_and_ground_state": ["The learned potential PET-MAD, first guess at the structure, which DFT may not use (24 atoms): 14 s on 4 vCPUs (AMD EPYC).", "Our DFT code, r²SCAN single point, 2 runs (24 atoms): 21 s (18 k-points, spin-polarised) and 24 s (72 k-points) on 16 vCPUs (Intel Xeon).", "Our DFT code, r²SCAN single point (24 atoms, 12 k-points): 56 s on 4 vCPUs (Intel Xeon).", "Our DFT code, r²SCAN relaxation (24 atoms, 18 k-points, 7 steps): 27 s on 16 vCPUs (Intel Xeon).", "Our DFT code, r²SCAN single point with band energies, 3 runs (24 atoms, 18 k-points): from 21 s (bands at 32 k-points) to 48 s (bands at 70 k-points) on 16 vCPUs (Intel Xeon), summing to 92 s.", "Our DFT code, r²SCAN+SOC single point with band energies, 2 runs (24 atoms, 12 k-points): 31 s (bands at 12 k-points) and 59 s (with a search for the band edges over many further k-points) on 16 vCPUs (Intel Xeon).", "Together these used 72 vCPU-minutes."]}}